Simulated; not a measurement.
{"formula": "Li2CeCoO4", "space_group": "I-42m", "property": "effective masses", "method": {"name": "r²SCAN+U without spin–orbit coupling or phonons, as the bare bands' conductivity masses, averaged over each edge's carriers at 300 K", "program": "The DFT code and BoltzTraP2 26.3.1"}, "notes": ["A carrier's mass is the harmonic mean over directions.", "The distance to the next band is the least at one k-point, among the states within 0.1 eV of the edge.", "The moments are held in their order, which a real crystal may have lost at 300 K. Another order, even of nearly the same energy, can halve or double a heavy mass.", "Values are capped at 50 mₑ. A heavier mass is only rough, and the interpolation's noise can make it far too light.", "These masses can depend strongly on the U, and with the same U two codes differed by a quarter in one of our tests. Real carriers in such a crystal may hop as small polarons, which are left out.", "The remaining notes are on the crystal's structure and ground state.", "In our tests on oxides, the gap in r²SCAN with a U missed measured ones by 0.5 eV on average, and was about as often too wide as too narrow.", "r²SCAN+U can choose the wrong magnetic order, or give one to a crystal that really has none."], "caution": "Some of these results are doubtful; see the notes after them.", "values": {"electron_mass_mₑ": 12, "electron_masses_by_direction_mₑ": {"in the ab plane": 32, "along c": 5.4}, "electron_density_of_states_mass_mₑ": 17, "effective_density_of_conduction_states_at_300_K_per_cm3": 1.7e+21, "distance_to_the_next_conduction_band_of_its_spin_eV": 0.0, "hole_mass_mₑ": 7.9, "hole_masses_by_direction_mₑ": {"in the ab plane": 5.4, "along c": "over 50"}, "hole_density_of_states_mass_mₑ": 15, "effective_density_of_valence_states_at_300_K_per_cm3": 1.4e+21, "distance_to_the_next_valence_band_of_its_spin_eV": 0.1}, "structure": {"cell": {"a": 5.212, "c": 6.451}, "sites": [["Li", "4d", 0, 0.5, 0.25], ["Ce", "2a", 0, 0, 0], ["Co", "2b", 0, 0, 0.5], ["O", "8i", 0.2327, 0.2327, 0.349]], "relaxed_in": "r²SCAN+U (U = 1 eV on Ce and 2.3 eV on Co)", "starting_structure": "a calculated one from the Alexandria database"}, "ground_state": {"method": "r²SCAN+U", "program": "dft", "energy_above_hull_meV_per_atom": 82, "magnetic_order": "antiferromagnetic"}, "notes_on_the_results": {"notes": ["Holes: 5.36 mₑ in the ab plane and 230 along c, with a harmonic mean of 7.95. Their density-of-states mass, with all bands and valleys, is 14.6 mₑ. At the edge's own wavevector, the next band of its spin lies 0.26 eV lower. Among the states within 0.1 eV of the edge, that vertical distance falls to about 0.10 eV.", "The gap of these bands, 1.43 eV, is well under HSE06's, 2.46, but HSE06 can overstate the gaps of such compounds, so either may be the nearer.", "The conduction band may be cerium's 4f, which r²SCAN misplaces.", "The magnetic cell is twice as large as the crystal's primitive cell. That folds the bands, so the next band can be the same one, brought from another wavevector.", "The remaining notes are on the crystal's structure and ground state.", "The lowest calculated mixture of competing phases rests on the fitted energy of Co, with which that metal's compounds are usually off by 0.1 eV for each of its atoms, and seldom by over 0.3. Alloys and other metal-rich compounds of Co are left out in r²SCAN+U, and one of them might lower the mixture."], "on_the_method": {"known_error": "We have no test on magnets or on bands as narrow as its electrons' and holes', whose masses depend strongly on the functional and the U, and whose real carriers often hop as small polarons."}}, "run_times": {"this_property": ["r²SCAN+U single point with band energies, 4 runs (16 atoms, 216 k-points, spin-polarised): from 12 s (bands at 42 k-points) to 1.7 min (bands at 320 k-points) on 16 vCPUs, summing to 3.2 min.", "r²SCAN+U single point with band energies, 2 runs (16 atoms, 216 k-points, spin-polarised): 43 s (bands at 1 k-point) and 70 s (bands at 10 k-points) on 4 vCPUs (Intel Xeon).", "BoltzTraP2, band interpolation and Boltzmann transport (16 atoms, 34 bands, 195 irreducible k-points): 18 s on 4 vCPUs (AMD EPYC).", "Together these used 60 vCPU-minutes."]}}